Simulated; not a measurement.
{"formula": "Ti2MnFe", "space_group": "P4/mmm", "property": "Bader charges", "method": {"name": "r²SCAN, with Bader's analysis of the density", "program": "our DFT code", "known_error": "In our tests on over 100 crystals, our DFT code's and VASP's mean charges of an element differed by 0.01 e in the median, and by about 0.3 e at most, in perchlorates, where our DFT code's match a calculation with all the electrons."}, "notes": ["A Bader charge is not an oxidation state: in a salt it's usually smaller, and in an alloy it also counts how the atoms share the space.", "Our own script averages the atoms' charges, and gives any maximum of the density on a bond between two like atoms of a non-metal or metalloid to those atoms.", "Electrons between the atoms, as in an electride, count as an atom's unless the density has a maximum there.", "The remaining notes are on the crystal's structure and ground state.", "r²SCAN puts the magnetic metals Cr, Fe and Co too low in energy beside many of their compounds, so one that has been made can seem unstable, most of all where that element is among its competing phases.", "r²SCAN can give a metal moments that are too large, or that the real one lacks, and can choose the wrong order."], "caution": "The crystal's structure or ground state is in some doubt; see the notes after the results.", "structure": {"cell": {"a": 4.197, "c": 2.959}, "sites": [["Ti", "2e", 0, 0.5, 0.5], ["Mn", "1a", 0, 0, 0], ["Fe", "1c", 0.5, 0.5, 0]], "relaxed_in": "r²SCAN", "starting_structure": "a calculated one from the Open Quantum Materials Database"}, "values": {"mean_charges_e": {"Ti": 1.2, "Mn": -1.06, "Fe": -1.35}, "mean_basin_volumes_Å3": {"Ti": 9.8, "Mn": 16.0, "Fe": 16.6}}, "ground_state": {"method": "r²SCAN", "program": "our DFT code", "energy_above_hull_meV_per_atom": 18, "magnetic_order": "ferrimagnetic", "kind_of_order_is_decided_in_this_method": false}, "notes_on_the_results": {"notes": ["The remaining notes are on the crystal's structure and ground state.", "The magnetic order is undecided, since the lowest states are too close to rank with confidence."]}, "run_times": {"this_property": ["Our DFT code, r²SCAN single point with Bader charges (4 atoms, 3,872 k-points, spin-polarised): 1.9 min on 4 vCPUs (Intel Xeon)."]}}